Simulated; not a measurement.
{"step": "Al(CH3CH(CH2)CH3)Cl* → AlCl* + CH3CH(CH2)CH3*", "abbreviations": {"CH3CH(CH2)CH3": "isobutyl, C4H9"}, "face": "RuAl(110)", "about": "Part of a network of reactions for the thermal atomic layer deposition of RuAl on itself. The slab was cut from the crystal at rev-vdW-DF2's lattice (a = 2.993 Å), and is 6.3 Å thick, with its lowest 50% of atoms held and Al and Ru outermost. In rev-vdW-DF2 its surface energy is 42% above that of the lowest face that was tried, (100), at chemical potentials midway between those of the film's equilibria with its two neighbouring solids. In rev-vdW-DF2's tests of this slab with Cl, CO and an adatom, a finer k-mesh than the energies' moved an energy of adsorption by up to 0.007 eV (0.4%), a wider cell (where the site was the same) by 0.01 eV (0.6%), and more held layers by 0.05 eV (2.7%), where the percentages are of those energies' mean size. The clean slab has no moment in rev-vdW-DF2, but r²SCAN+rVV10 has a magnetic state that is 1 meV an atom lower, which isn't used.", "method": "Plane-wave PAW DFT in our DFT code. rev-vdW-DF2 made the structures and vibrations, from starts that learned potentials proposed, and r²SCAN+rVV10, optB88-vdW and RPBE are single points on those structures. optB88-vdW is close kin to rev-vdW-DF2, so their agreement shows little, and RPBE has no dispersion, so it binds large fragments too weakly. A star marks what is adsorbed. Each fragment is alone in its cell on a clean face, where a film that grows is crowded and rough. Energies are electronic, with no zero-point energy unless they say so. The slab is Al32Ru32, with its lowest 32 atoms held, in a cell of 1.01 nm² by 25 Å, with a dipole correction. Its k-mesh is 2×2 shifted for structures and 3×3 for energies, which are extrapolated from a Gaussian smearing of 0.2 eV. Each energy had a search for lower electronic states. rev-vdW-DF2's also tested for a magnet, and the other methods have spin only where it found one. Wavenumbers are with the slab held still, so by the reduced mass the stretch of a bond to one of its atoms is too low, by up to about half where that atom is much the lighter. Reactants and products are each at their lowest found, and apart, from runs that aren't among those timed here. Atoms count as bonded within 1.22 times the sum of their covalent radii plus 0.1 Å, and hollows of different stacking aren't told apart.", "search": "The learned potential PET-MAD began 18 scans and 40 guesses with the bonds half made, and refined the lowest, which it also tried at 24 other places. Another learned potential climbed from 32 copies of the lowest tops. DFT tried 3 of the lowest paths, and a lower one may exist. Moves between sites and conformers are taken to be faster than the step. One calculator jumped between all these structures, which is the likely cause of any warning on its trajectory's energy.", "known_errors": ["Against 15 barriers of small molecules on Ru, Rh, Ir and NiAl, derived from measurements (three are those of functionals that match molecular beams, one of them RPBE), the mean absolute error was 0.41 eV (46% of the mean size) in rev-vdW-DF2, 0.50 (55%) in r²SCAN+rVV10, 0.35 (39%) in optB88-vdW and 0.16 (18%) in RPBE. On average rev-vdW-DF2 put the 7 from the gas 0.56 eV (77%) too low, the 5 splittings on the surface 0.29 eV (31%) too low and the 3 recombinations 0.28 eV (22%) too high. In rev-vdW-DF2, 29 differences between them of over 0.2 eV (0.87 on average) were 58% off, and 86% had the right sign. So rev-vdW-DF2 missed our pass mark (0.2 eV and 25%, with differences under 50% off and 85% right in sign). RPBE met it. Trends between faces are barely tested. No measured case had a halogen, a precursor or a large ligand, or was on Mo or a silicide.", "In all 26 whole reactions that were checked against tabulated enthalpies (of metal halides, carbonyls and RuO₄), all four methods put the way from the gaseous precursor to the film too far uphill, by a mean 1.6 to 1.9 eV a molecule (47% to 57% of the mean size). Their spread doesn't show this error, and how it's shared among the steps is unknown.", "A random 162 steps were searched again on PET-MAD alone, about three times as hard and from another seed. In rev-vdW-DF2 its top was over 0.1 eV lower (about 14% of a typical barrier) in 24, and that much higher in 11. Only 10 of the lower ones were converged saddles that lead to the products, and those were at most 0.5 eV lower.", "As a test of the program alone, VASP made r²SCAN+rVV10 single points on the same structures for 1099 steps of smaller fragments without spin. Its barriers differed from our DFT code's by a mean 0.004 eV (0.6% of their mean size), and by at most 0.03."], "outcome": "The top is a saddle that was converged on DFT's forces, with a negative curvature along its mode. DFT relaxations from its two sides gave the structures before and after it. Those could stop at 0.05 eV/Å, so either may be a shelf and no true minimum.", "top_above_the_reactants_eV": {"rev-vdW-DF2": 0.27, "r²SCAN+rVV10": 0.24, "optB88-vdW": 0.36, "RPBE": 0.33, "range": "0.12 eV, 40% of their mean size (0.12 eV without RPBE)"}, "reaction_energy_eV": {"rev-vdW-DF2": -0.19, "r²SCAN+rVV10": -0.29, "optB88-vdW": -0.03, "RPBE": -0.16, "range": "0.26 eV, 155% of their mean size (0.26 eV without RPBE)", "signs": "too near zero to tell"}, "rates": {"about": "By transition-state theory, at kT/h over the highest in free energy of the top and the two sides, with no tunnelling, diffusion or count of equivalent paths. Where two fragments meet, a constant is per site, and is to be multiplied by both coverages. The adsorbate's atoms vibrate harmonically on a rigid slab, with imaginary modes and those under 50 cm⁻¹ raised to that, which understates the entropy of what is loosely bound.", "°C": [200, 300, 400], "forward": {"rev-vdW-DF2_zero_point_change_to_the_top_eV": -0.02, "rev-vdW-DF2_prefactor_over_the_top_at_300_°C_per_s": "1.9e+12", "log10_rate_constant_per_s": {"rev-vdW-DF2": [9.6, 10.1, 10.4], "r²SCAN+rVV10": [9.9, 10.3, 10.6], "optB88-vdW": [8.6, 9.2, 9.7], "RPBE": [9.0, 9.6, 10.0], "range": [1.3, 1.1, 0.9], "range_without_RPBE": [1.3, 1.1, 0.9]}}, "backward": {"rev-vdW-DF2_zero_point_change_to_the_top_eV": 0.02, "rev-vdW-DF2_prefactor_over_the_top_at_300_°C_per_s": "4.6e+12", "log10_rate_constant_per_s": {"rev-vdW-DF2": [7.5, 8.5, 9.1], "r²SCAN+rVV10": [6.8, 7.9, 8.6], "optB88-vdW": [8.3, 9.1, 9.7], "RPBE": [7.3, 8.3, 8.9], "range": [1.5, 1.2, 1.1], "range_without_RPBE": [1.5, 1.2, 1.1]}}}, "in_rev-vdW-DF2": {"apart": {"Al(CH3CH(CH2)CH3)Cl*": "Al to 1 Al and 2 Ru; Cl to 1 Ru", "AlCl*": "Al to 2 Al and 2 Ru", "CH3CH(CH2)CH3*": "C to 1 Al and 2 Ru; H to 1 Ru (×2); C to 1 Ru"}, "along_the_path": {"before": {"eV_against_the_top_on_the_structures_mesh": -0.07, "parting_Al1–C2_Å": 2.39, "bonded": "Al to 2 Al and 2 Ru; C to 1 Ru; H to 1 Ru"}, "top": {"eV_against_the_top_on_the_structures_mesh": 0.0, "parting_Al1–C2_Å": 3.19, "bonded": "Al to 2 Al and 2 Ru; C to 1 Al and 1 Ru; H to 1 Ru"}, "after": {"eV_against_the_top_on_the_structures_mesh": -0.46, "parting_Al1–C2_Å": 3.54, "bonded": "Al to 2 Al and 2 Ru; C to 1 Al and 2 Ru; H to 1 Ru (×2); C to 1 Ru"}}, "at_the_top": {"bonds_to_the_slab_Å": {"Al1–Ru(s)": [2.38, 2.49], "Al1–Al(s)": [2.81, 2.9], "C2–Ru(s)": [2.33], "C2–Al(s)": [2.4], "H6–Ru(s)": [1.86]}, "own_bonds_Å": {"C2–C5": 1.54, "C5–H6": 1.17, "C5–C7": 1.53, "C5–C11": 1.53, "Al1–Cl15": 2.13}, "bader_charge_e": 0.48, "bader_charges_e": {"Al1": 1.67, "C2": -0.36, "C5": 0.03, "C7": 0.03, "C11": 0.02, "Cl15": -0.81}, "work_function_eV": {"clean": 4.91, "with_it": 4.75}, "d_band_centre_of_the_bonded_atoms_when_clean_eV": -0.83, "largest_move_of_a_slab_atom_Å": 0.26, "wavenumbers_cm-1": "125i 41 59 73 92 124 155 164 169 195 219 235 283 376 400 483 534 546 794 836 919 936 1001 1043 1100 1154 1157 1234 1345 1360 1368 1421 1426 1438 1442 1513 2175 2750 2901 2926 2928 2992 2993 3003 3007", "structure_Å": "Al1 0.00 0.00 1.91; C2 -1.03 -3.02 1.99; H3 -0.64 -2.27 2.70; H4 -0.25 -3.82 2.09; C5 -2.33 -3.58 2.59; H6 -3.11 -4.01 1.84; C7 -2.05 -4.79 3.50; H8 -1.50 -5.58 2.95; H9 -1.44 -4.48 4.36; H10 -2.99 -5.22 3.88; C11 -3.11 -2.51 3.36; H12 -3.26 -1.60 2.75; H13 -2.55 -2.22 4.26; H14 -4.10 -2.88 3.67; Cl15 0.06 -0.01 4.04; Al(s) 1.65 -1.41 -0.01; Al(s) -1.78 0.99 -0.02; Ru(s) 0.83 1.08 -0.04; Ru(s) -0.97 -1.53 0.20; Al(s) -0.01 -3.89 0.00; Ru(s) -2.68 -3.86 0.04"}}, "run_times": ["a search for a fragment's poses with the learned potential PET-MAD (79 atoms): 514 s on 16 vCPUs (AMD EPYC).", "a search for a step's saddles with the learned potential PET-MAD (79 atoms): 1,228 s on 16 vCPUs (Intel Xeon).", "rev-vdW-DF2 search for a saddle and its ends in our DFT code, with the learned potential PET-MAD choosing the steps (79 atoms): 1,697 s on 16 vCPUs (Intel Xeon).", "rev-vdW-DF2 relaxation of a slab in our DFT code (64 atoms): 22 s on 16 vCPUs (AMD EPYC).", "rev-vdW-DF2 single point on a slab in our DFT code, with a search for lower electronic states, 3 runs (64 to 79 atoms): 15 to 615 s each on 16 vCPUs (AMD EPYC, Intel Xeon).", "r²SCAN+rVV10 single point on a slab in our DFT code, with a search for lower electronic states, 2 runs (64 to 79 atoms): 139 to 202 s each on 16 vCPUs (AMD EPYC, Intel Xeon).", "optB88-vdW single point on a slab in our DFT code, with a search for lower electronic states, 2 runs (64 to 79 atoms): 29 to 55 s each on 16 vCPUs (AMD EPYC, Intel Xeon).", "RPBE single point on a slab in our DFT code, with a search for lower electronic states, 2 runs (64 to 79 atoms): 24 to 101 s each on 16 vCPUs (AMD EPYC, Intel Xeon).", "searches for saddles and their ends with a learned potential, and not DFT (79 atoms): 25 s on one shared H100.", "rev-vdW-DF2 force constants of an adsorbate by finite differences in our DFT code, 3 runs (79 atoms): 350 to 1,169 s each on 16 vCPUs (AMD EPYC, Intel Xeon)."]}